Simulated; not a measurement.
{"step": "Ni(CH2CHCH2)2* + H* → Ni(CH2CHCH2)* + CH3CHCH2*", "covered_by": "H*, 10 in the cell, or 10.7 a nm²", "face": "NiAl(110)", "about": "Part of a network of reactions for the thermal atomic layer deposition of NiAl on itself. The slab was cut from the crystal at rev-vdW-DF2's lattice (a = 2.881 Å), and is 6.2 Å thick, with its lowest 50% of atoms held and Al and Ni outermost. In rev-vdW-DF2 it had the lowest surface energy of 8 endings of 5 low-index faces that aren't polar, each in its smallest cell, at chemical potentials midway between those of the film's equilibria with its two neighbouring solids. In rev-vdW-DF2's tests of this slab with Cl, CO and an adatom, a finer k-mesh than the energies' moved an energy of adsorption by up to 0.02 eV (1.2%), a wider cell (where the site was the same) by 0.01 eV (1.1%), and more held layers by 0.04 eV (2.9%), where the percentages are of those energies' mean size.", "method": "Plane-wave PAW DFT in our DFT code. rev-vdW-DF2 made the structures and vibrations, from starts that learned potentials proposed, and r²SCAN+rVV10, optB88-vdW and RPBE are single points on those structures. optB88-vdW is close kin to rev-vdW-DF2, so their agreement shows little. RPBE has no dispersion, so it binds large fragments too weakly, to the slab and to each other. A star marks what is adsorbed. Energies are electronic, with no zero-point energy unless they say so. PET-MAD ran with D3 dispersion. The slab is Al32Ni32, with its lowest 32 atoms held, in a cell of 0.94 nm² by 25 Å, with a dipole correction. Its k-mesh is 2×2 shifted for structures and 3×3 for energies, which are extrapolated from a Gaussian smearing of 0.2 eV. Each energy had a search for lower electronic states. rev-vdW-DF2's also tested for a magnet, and the other methods have spin only where it found one. In a bond or a structure the slab's atoms are marked (s) and the layer's (l), and z is from the slab's highest atom under the layer alone. Atoms count as bonded within 1.22 times the sum of their covalent radii plus 0.1 Å, and hollows of different stacking aren't told apart. Wavenumbers are with the slab held still, so by the reduced mass the stretch of a bond to one of its atoms is too low, by up to about half where that atom is much the lighter. The layer is held still too, so the stretch of a heavy atom's bond to one of its light atoms can be several times too low. The layer's copies are spectators, and whatever the equation names is added to them. Every structure has that same count, which stay whole on the slab but are arranged anew, and its energy is taken against the layer alone, as its own search arranged it, which needn't be the lowest way. What is added can squeeze the spectators into the rest of a small cell, which can cost more than on a wide face at this coverage. Only a metal atom that is added, bare or in a complex, may bond to spectators, and not if one of its ligands is their like. Any other bond to one counts as another species, and so as another step. Whether such a layer would form, or last at a process's temperature, isn't tested here. Each reactant and product is at its lowest found, in a cell of its own with the whole layer. But Ni(CH2CHCH2)2* was sought by landing the free molecule, so a lower form may lie behind a barrier. A path may pass through such a form, and the values still count from the given one.", "the_layer_alone_in_rev-vdW-DF2": {"copies_by_their_bonds": {"H to 1 Al and 2 Ni": 6, "H to 1 Al and 1 Ni": 4}}, "search": "The learned potential PET-MAD began 64 scans, tried tops in 80 further arrangements of the spectators, and refined the lowest. A further search put DFT's top on the clean face among the spectators. DFT tried only the lowest few paths, and a lower one may exist. Moves between sites, of the spectators too, are taken to be faster than the step.", "known_errors": ["Against 15 barriers of small molecules on Ru, Rh, Ir and NiAl, derived from measurements (three are those of functionals that match molecular beams, one of them RPBE), the mean absolute error was 0.41 eV (46% of the mean size) in rev-vdW-DF2, 0.50 (55%) in r²SCAN+rVV10, 0.35 (39%) in optB88-vdW and 0.16 (18%) in RPBE. On average rev-vdW-DF2 put the 7 from the gas 0.56 eV (77%) too low, the 5 splittings on the surface 0.29 eV (31%) too low and the 3 recombinations 0.28 eV (22%) too high. In rev-vdW-DF2, 29 differences between them of over 0.2 eV (0.87 on average) were 58% off, and 86% had the right sign. So rev-vdW-DF2 missed our pass mark (0.2 eV and 25%, with differences under 50% off and 85% right in sign). RPBE met it. Trends between faces are barely tested. No measured case had a halogen, a precursor or a large ligand, or was on Mo or a silicide.", "In all 26 whole reactions that were checked against tabulated enthalpies (of metal halides, carbonyls and RuO₄), all four methods put the way from the gaseous precursor to the film too far uphill, by a mean 1.6 to 1.9 eV a molecule (47% to 57% of the mean size). Their spread doesn't show this error, and how it's shared among the steps is unknown.", "That check is of clean faces. Among spectators only two values were checked, water's binding among O on Ru and CO's barrier to burning among O on Rh (with 0.44 of a layer, against the measured 0.5), and the mean absolute error was 0.18 eV (20% of the mean size) in rev-vdW-DF2, 0.33 (37%) in r²SCAN+rVV10, 0.18 (21%) in optB88-vdW and 0.27 (30%) in RPBE. These are too few for a pass.", "A lower arrangement may exist. A fragment that is no step's reactant has seldom had such a start.", "Of 161 random states and tops on covered faces, a search twice as long from another seed found one lower by over 0.1 eV for 29 (18%), by 1.12 eV at most, and only a higher one for 25. It found one for 1 of the 2 that had none.", "In 14 random cases with no spin in the narrower cells, VASP's r²SCAN+rVV10 gave the saddles' heights over their two ends within 0.008 eV of this program's on average (1.0% of their mean size), and 0.04 eV at worst."], "outcome": "The top is a saddle that was converged on DFT's forces, with a negative curvature along its mode. DFT relaxations from its two sides gave the structures before and after it. Those could stop at 0.05 eV/Å, so either may be a shelf and no true minimum.", "top_above_the_reactants_eV": {"covered": {"rev-vdW-DF2": 0.99, "r²SCAN+rVV10": 1.1, "optB88-vdW": 1.0, "RPBE": 0.89, "range": "0.21 eV, 21% of their mean size (0.11 eV without RPBE)"}, "clean": {"rev-vdW-DF2": 0.64, "r²SCAN+rVV10": 0.76, "optB88-vdW": 0.6, "RPBE": 0.49}}, "rise_of_the_top_from_the_clean_face_eV": {"rev-vdW-DF2": 0.88, "r²SCAN+rVV10": 1.07, "optB88-vdW": 0.77, "RPBE": 0.95, "range": "0.30 eV, 33% of their mean size (0.30 eV without RPBE)", "signs": "agree"}, "rates": {"about": "By transition-state theory, at kT/h over the highest in free energy of the top and the two sides, with no tunnelling, diffusion or count of equivalent paths. Where two fragments meet, a constant is per site, and is to be multiplied by both coverages. The adsorbate's atoms vibrate harmonically on a rigid slab, with imaginary modes and those under 50 cm⁻¹ raised to that, which understates the entropy of what is loosely bound. They leave out the layer's own vibrations and the entropy of its arrangements. The products apart have no energy here, so no rise to them is counted.", "°C": [200, 300, 400], "forward": {"rev-vdW-DF2_zero_point_change_to_the_top_eV": -0.07, "rev-vdW-DF2_prefactor_over_the_top_at_300_°C_per_s": "4.9e+13", "log10_rate_constant_per_s": {"rev-vdW-DF2": [3.9, 5.7, 6.9], "r²SCAN+rVV10": [2.6, 4.6, 6.0], "optB88-vdW": [3.8, 5.6, 6.8], "RPBE": [4.9, 6.5, 7.6], "range": [2.3, 1.9, 1.6], "range_without_RPBE": [1.3, 1.1, 0.9]}}}, "in_rev-vdW-DF2": {"apart": {"Ni(CH2CHCH2)2*": "Ni to 2 Al and 2 Ni; C to 1 Al (×2)", "H*": "H to 2 Al and 1 Ni"}, "along_the_path": {"before": {"eV_against_the_top_on_the_structures_mesh": -0.89, "parting_Ni1–C5_Å": 2.35, "forming_C2–H18_Å": 3.07, "bonded": "Ni to 2 Al and 2 Ni; C to 1 Al (×2); H to 1 Al and 1 Ni"}, "top": {"eV_against_the_top_on_the_structures_mesh": 0.0, "parting_Ni1–C5_Å": 2.88, "forming_C2–H18_Å": 1.56, "bonded": "Ni to 2 Al and 2 Ni; C to 1 Al; H to 1 Ni"}, "after": {"eV_against_the_top_on_the_structures_mesh": -1.73, "parting_Ni1–C5_Å": 4.5, "forming_C2–H18_Å": 1.1, "bonded": "Ni to 2 Al and 2 Ni"}}, "at_the_top": {"bonds_to_the_slab_Å": {"Ni1–Al(s)": [2.37, 2.67], "Ni1–Ni(s)": [2.46, 2.53], "C7–Al(s)": [2.17], "H18–Ni(s)": [1.74]}, "own_bonds_Å": {"C2–C5": 1.4, "C5–C7": 1.43, "Ni1–C10": 2.11, "Ni1–C13": 2.01, "C10–C13": 1.42, "Ni1–C15": 2.12, "C13–C15": 1.41}, "bader_charge_e": -1.08, "bader_charges_e": {"Ni1": -0.21, "C2": -0.09, "C5": -0.06, "C7": -0.45, "C10": -0.16, "C13": -0.09, "C15": -0.13}, "work_function_eV": {"the_layer_alone": 4.58, "with_it": 4.12}, "wavenumbers_cm-1": "1026i 55 82 89 107 111 131 139 161 183 225 248 307 323 351 398 435 482 605 654 662 712 822 829 840 870 881 897 933 970 986 997 1041 1105 1194 1205 1210 1232 1361 1373 1424 1444 1477 1491 2949 2967 3012 3017 3031 3034 3058 3101 3106 3116", "to_the_nearest_spectators_Å": ["H18–H(l) 1.98", "H8–H(l) 2.22", "H18–H(l) 2.38"], "structure_Å": "Ni1 0.00 0.00 1.67; C2 2.34 -2.02 2.97; H3 3.11 -2.79 3.13; H4 2.53 -1.07 3.47; C5 1.01 -2.44 2.83; H6 0.23 -1.68 2.95; C7 0.55 -3.72 2.42; H8 1.23 -4.56 2.59; H9 -0.48 -3.95 2.72; C10 -1.49 0.65 3.03; H11 -2.25 -0.05 3.38; H12 -1.88 1.59 2.64; C13 -0.19 0.59 3.59; H14 0.04 -0.19 4.31; C15 0.87 1.35 3.05; H16 0.67 2.32 2.59; H17 1.89 1.21 3.42; H18 2.99 -1.58 1.62; Al(s) 1.67 -1.30 0.03; Al(s) -1.42 0.89 0.01; Ni(s) -0.84 -1.52 -0.16; Ni(s) 1.22 1.09 -0.16; Al(s) 0.20 -3.72 0.27; Ni(s) 4.07 -1.69 0.27; H(l) 3.71 -3.24 0.83; H(l) 2.22 -5.19 0.71; H(l) 5.34 -1.60 1.25"}}, "run_times": ["a search for a fragment's layers with the learned potential PET-MAD (86 atoms): 990 s on 16 vCPUs (AMD EPYC).", "anneals by molecular dynamics, and relaxations with a learned potential, and not DFT (74 atoms): 138 s on one shared H100.", "relaxations with a learned potential, and not DFT (74 atoms): 2 s on one shared H100.", "rev-vdW-DF2 relaxation of a slab in our DFT code, 5 runs (74 atoms): 25 to 132 s each on 16 vCPUs (AMD EPYC, Intel Xeon).", "rev-vdW-DF2 single point on a slab in our DFT code, with a search for lower electronic states, 4 runs (74 to 92 atoms): 16 to 230 s each on 16 vCPUs (AMD EPYC, Intel Xeon).", "a search for a fragment's poses with the learned potential PET-MAD (81 atoms): 449 s on 16 vCPUs (AMD EPYC).", "a search for a step's saddles with the learned potential PET-MAD, 3 runs (82 to 92 atoms): 1,021 to 6,191 s each on 16 vCPUs (AMD EPYC, Intel Xeon).", "a search for a fragment's poses among spectators with the learned potential PET-MAD (91 atoms): 1,450 s on 16 vCPUs (Intel Xeon).", "rev-vdW-DF2 search for a saddle and its ends in our DFT code, with the learned potential PET-MAD choosing the steps (92 atoms): 648 s on 16 vCPUs (AMD EPYC).", "r²SCAN+rVV10 single point on a slab in our DFT code, with a search for lower electronic states, 2 runs (74 to 92 atoms): 84 to 191 s each on 16 vCPUs (AMD EPYC, Intel Xeon).", "optB88-vdW single point on a slab in our DFT code, with a search for lower electronic states, 2 runs (74 to 92 atoms): 90 to 99 s each on 16 vCPUs (Intel Xeon).", "RPBE single point on a slab in our DFT code, with a search for lower electronic states, 2 runs (74 to 92 atoms): 25 to 31 s each on 16 vCPUs (AMD EPYC, Intel Xeon).", "rev-vdW-DF2 force constants of an adsorbate by finite differences in our DFT code, 3 runs (92 atoms): 324 to 788 s each on 16 vCPUs (AMD EPYC, Intel Xeon)."]}